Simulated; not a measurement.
{"property": "capture of carriers at a defect's level", "host": "monoclinic ZrO₂", "formula": "ZrO2", "space_group": "P2_1/c", "defect": "an interstitial N", "symbol": "N_i", "level": "(+4/+3)", "method": "Every value is calculated by DFT, and not measured, in our plane-wave PAW DFT code. Each is under its method's name: the screened hybrid HSE06; DD-r²SCAN, which is r²SCAN with a share of 1/ε∞ = 0.206 of unscreened exact exchange; the middle-range hybrid HISS; or plain r²SCAN, whose gap is too narrow. The cell has 144 sites, on r²SCAN's lattice, with one mean-value k-point and smooth cutoffs centred on 510 eV (HSE06 and HISS) and 540 eV (DD-r²SCAN and r²SCAN). Each charge's start came from a search of many sites, shapes and spins in r²SCAN and HSE06. HSE06 relaxed those starts. To find two states that a downhill path joins, one charge's structure is then given the other charge and relaxed. Each method relaxed both states at those spins, and followed each along the line through the minima, with closed shells kept unpolarised. Lower electronic states were searched for at both minima's structures, and not at the other points. The points take a looser SCF tolerance than the default, which moved a test's energy by under 0.2 meV. Where the carrier leaves its orbital on the defect, the difference of the two curves is extended as a straight line. Levels have Kumagai and Oba's correction (Phys. Rev. B 89, 195205), and count from that method's own band edges. The ions beyond the cell are added, as a second vibration that a point charge displaces, to the relaxation energies, Huang–Rhys factors, light, barriers and cross-sections. Cross-sections follow Alkauskas, Yan and Van de Walle (Phys. Rev. B 90, 075202), on each method's anharmonic curves. All take HSE06's electron–phonon coupling with the bands within 26 meV of the edge, uncorrected for the cell's charge, and a point charge's Sommerfeld factor at HSE06's harmonic mean mass. That analysis is by our own code. There is no spin–orbit coupling, dispersion term, vibrational entropy or narrowing of the gap by vibrations.", "lab_check": {"result": "This kind missed most of the marks that were set before it was compared with measurements. Only its levels passed. The figures are HSE06's, mostly for Si, Ge and GaN, and no gate oxide or silicon nitride was checked.", "levels": "Passed in HSE06 and DD-r²SCAN, and missed in the other two. 55 of 57 were found, and missed by 0.13 eV on average (10% of the gap), and by up to 0.67. DD-r²SCAN's missed by 0.13, HISS's by 0.18 and r²SCAN's by 0.28. Differences within a host missed by 0.14 eV, which is 90% of their mean size, though those over 0.2 eV had the right sign in 93% of pairs. The only three in oxides (Ga₂O₃ and ZnO) were all about 0.4 eV too shallow (34 to 71% of their depth). HSE06's gaps of GaN and AlN are 8% too narrow, and the other hybrids' 5 to 16% too wide. Oxides' gaps may be further off.", "relaxation_energies": "Missed. 20 were too large by 0.17 eV on average (53% of the measured mean), as an offset and not a factor, and the other hybrids' were larger still. In GaN about 0.07 eV of that comes from how the measured ones are defined. Changes within a host were good to 28%, and those over 0.1 eV had the right sign in 96% of pairs. Ten phonon energies were 37% too low, largely as they leave out the ions beyond the cell.", "light": "Missed. All 16 energies were too low, by 0.45 eV on average (17%; DD-r²SCAN's missed by 12% and HISS's by 11%) and by up to 1.3 in ZnO, though changes over 0.2 eV within a host all had the right sign. Ten widths in GaN were within 11% on average, but their order was unreliable.", "cross_sections": "Missed badly. 30 of 44 got a value. The 16 that release under three times their relaxation energy were off by a median factor of 10, and by up to 10⁵. The other 14 were off by a median factor of about 6,000, and by up to 10¹⁰ or more, nearly all too low, as were all 7 at attractive centres.", "barriers": "Missed. The cross-sections' own had a value for only 11, which missed by 0.02 eV on average, or as much as their size. Of the 16 classical barriers on the curves, 8 were under 0.1 eV, and the rest were 0.12 to 2.3 eV. So a high barrier or a small cross-section here doesn't show that the real capture is slow."}, "known_error": "A random sample, of 69 levels of 25 defects, was repeated in HSE06 in a cell about twice as large, at one k-point. In gaps over 2 eV the levels moved by 0.3% of the gap on average, the relaxation energies by 1.5% of their mean and the barriers by 5% of theirs. In narrower gaps those were 1.3%, 7% and 27%, the last mostly in a few cases. Cross-sections typically moved under twofold, but at worst by over 10⁵ (in Ge). By the later, fuller set of those repeats, about one in nine distances between the minima, and one in seven Huang–Rhys factors, moved by 10% or more. Searching 26 crossings in all coordinates changed their barriers by about 20% of their mean, and lowered 5 by over 0.1 eV. In a small cell, VASP's HSE06 repeated 172 sums of the two relaxation energies to 0.3% of their mean in the wider gaps, and to 0.5% in the narrower. In one more it ended in another electronic state, and was 55% higher. A barrier that rests on an extended curve is rough. Searching 47 defects again, with three times the random moves, found a state that was over 0.1 eV lower at 5 of their 154 stable charges (3%), all in oxides.", "definitions": "Q is the mass-weighted distance along the straight line from the higher charge's minimum (x = 0) to the lower's (x = 1). A charge's relaxation energy is its energy at the other's structure above its own minimum. Its phonon energy is from the cell's curvature along Q about that minimum, and its Huang–Rhys factor counts the phonons in its relaxation. A barrier on the curves is the least classical energy at which the two states meet, with the carrier at its band's edge. Tunnelling or a crossing off the line can make a real activation energy far lower, and a repulsive centre's field adds to it. Marcus's is (released − λ)²/4λ, for the mean relaxation energy λ, where the two are within twofold. A capture is inverted if it releases more than the final charge's relaxation energy. Light's energies are vertical ones, between the level and that band's edge. They're given where they lie in the gap and both charges keep the carrier on the defect, and don't show that it glows. A width is at half height, for a Gaussian. It takes one vibration along the line for all those in the cell, and so is narrower than they would give wherever soft and stiff ones both take part. A cross-section is for direct capture by many phonons alone, into one final structure, and is the coefficient over √(3kT/m), with the density-of-states mass. It leaves out capture through excited or hydrogen-like states, other vibrations, Auger capture and light, so a real one can be far larger. The carrier is taken to be in its band, though many oxides trap holes by themselves. A host's atom between the sites, with an empty site beside it, has sometimes just swung aside by about 1 Å, with its bonds whole. A small v is a vacancy.", "notes_with_values_in_HSE06_unless_they_name_another_method": ["In this host HSE06 traps a hole with no defect, about 0.18 eV from its band's edge. So a defect binds one only by as much as its level is deeper than that."], "band_gap_eV": {"HSE06": 5.29, "DD-r²SCAN": 6.01, "HISS": 6.14, "r²SCAN": 4.15}, "level_above_valence_band_eV": {"HSE06": 0.85, "DD-r²SCAN": 1.17, "HISS": 1.32, "r²SCAN": 0.04}, "distance_between_the_minima_u½Å": {"HSE06": 2.19, "DD-r²SCAN": 2.17, "HISS": 2.18, "r²SCAN": 2.13}, "longest_move_of_an_atom_Å": {"HSE06": 0.26, "DD-r²SCAN": 0.26, "HISS": 0.26, "r²SCAN": 0.25}, "part_of_each_relaxation_energy_from_ions_beyond_the_cell_eV": 0.27, "states": [{"charge": 4, "net_spin_μB": 1, "structure_in_HSE06": "One N lies between the sites, with 3 O at 1.30 to 1.32 Å and 3 Zr at 2.58 to 2.79 Å.", "relaxation_is_a_rough_one_from_an_extended_curve_in": "HSE06 and r²SCAN", "relaxation_energy_eV": {"HSE06": 1.64, "DD-r²SCAN": 1.65, "HISS": 1.78, "r²SCAN": 1.47}, "phonon_energy_meV": {"HSE06": 48, "DD-r²SCAN": 49, "HISS": 50, "r²SCAN": 47}, "Huang_Rhys_factor": {"HSE06": 32.0, "DD-r²SCAN": 31.0, "HISS": 34.0, "r²SCAN": 28.0}}, {"charge": 3, "net_spin_μB": 0, "structure_in_HSE06": "One N lies between the sites, with 3 O at 1.40 to 1.42 Å and 3 Zr at 2.57 to 2.67 Å.", "relaxation_energy_eV": {"HSE06": 1.86, "DD-r²SCAN": 1.92, "HISS": 1.98, "r²SCAN": 1.74}, "phonon_energy_meV": {"HSE06": 55, "DD-r²SCAN": 56, "HISS": 57, "r²SCAN": 53}, "Huang_Rhys_factor": {"HSE06": 32.0, "DD-r²SCAN": 33.0, "HISS": 33.0, "r²SCAN": 31.0}}], "electron_capture": {"reaction": "N_i(+4) + e⁻ → N_i(+3)", "centre": "attractive", "energy_released_eV": {"HSE06": 4.44, "DD-r²SCAN": 4.84, "HISS": 4.81, "r²SCAN": 4.12}, "barrier_rests_on_an_extended_curve_in": "r²SCAN", "Marcus's_barrier_eV": {"HSE06": 1.03, "DD-r²SCAN": 1.3, "HISS": 1.14, "r²SCAN": 0.98}, "emitted_light_eV": {"HSE06": 2.58, "DD-r²SCAN": 2.92, "HISS": 2.83, "r²SCAN": 2.38}, "its_width_at_0_K_eV": {"HSE06": 0.74, "DD-r²SCAN": 0.76, "HISS": 0.77, "r²SCAN": 0.73}, "doubts_on_the_cross_section": "An attractive centre often captures much faster through its hydrogen-like states.", "direct_multiphonon_cross_section_at_300_K_cm²": {"HSE06": 1.5e-23, "DD-r²SCAN": "under 1e-24", "HISS": "under 1e-24", "r²SCAN": 2.5e-22}, "in_HSE06": {"coupling_eV_per_u½Å": 0.051, "coupling_taken_at": "N_i(+4)", "Sommerfeld_factor_at_300_K": 39.0, "coefficient_at_300_K_cm³_per_s": 1e-16, "cross_section_cm²": {"150 K": 1.8e-24, "450 K": 3e-22}, "its_activation_energy_near_300_K_eV": 0.15}}, "hole_capture": {"reaction": "N_i(+3) + h⁺ → N_i(+4)", "centre": "repulsive", "energy_released_eV": {"HSE06": 0.85, "DD-r²SCAN": 1.17, "HISS": 1.32, "r²SCAN": 0.04}, "barrier_rests_on_an_extended_curve_in": "HSE06 and r²SCAN", "barrier_on_the_curves_eV": {"DD-r²SCAN": 0.05, "HISS": 0.04}, "Marcus's_barrier_eV": {"HSE06": 0.12, "DD-r²SCAN": 0.05, "HISS": 0.04, "r²SCAN": 0.38}, "absorbed_light_that_frees_the_carrier_eV": {"HSE06": 2.71, "DD-r²SCAN": 3.1, "HISS": 3.3, "r²SCAN": 1.78}, "no_cross_section": "No usable electron–phonon coupling was obtained."}, "agreement_between_methods": {"the_level_lies": {"in the gap's lower half": "HSE06, DD-r²SCAN, HISS and r²SCAN"}, "the_lower_barrier_on_the_curves_is": {"the hole's": "HSE06, DD-r²SCAN, HISS and r²SCAN"}, "the_electron's_capture_is": {"inverted": "HSE06, DD-r²SCAN, HISS and r²SCAN"}, "the_hole's_capture_is": {"not inverted": "HSE06, DD-r²SCAN, HISS and r²SCAN"}, "range_of_λ_among_the_hybrids_as_percent_of_its_mean": 7}, "atoms_in_HSE06": {"orbital_that_takes_the_carrier": "By Löwdin's projections at x = 0.5 and one k-point, which can make like atoms differ, it has 41% on N1 (mostly p), 15% on O1 (mostly p), 13% on O2 (mostly p) and 13% on O3 (mostly p), and 1% on the half of the atoms that is furthest from the defect.", "bonds_and_near_distances_that_change_most_Å_from_+4_to_+3": ["Zr2–N1 2.733 → 2.574", "Zr2–O1 2.602 → 2.465", "Zr3–N1 2.787 → 2.655", "N1–O1 1.302 → 1.416", "Zr1–O3 2.310 → 2.217", "Zr1–N1 2.583 → 2.673"], "columns": "atom | place at x = 0, in Å from the defect's middle | move to x = 1, in Å | moments at x = 0 and 1, in μB | Bader charges likewise", "nearest_atoms": ["N1 | 0.00 0.00 0.00 | -0.24 -0.03 -0.09 | 0.42 0.00 | 0.68 0.39", "O1 | 0.04 0.76 1.06 | -0.02 0.07 -0.04 | 0.17 0.00 | -0.74 -0.89", "O2 | 0.49 -1.22 0.00 | -0.03 -0.02 -0.04 | 0.15 0.00 | -0.76 -0.88", "O3 | 0.27 0.67 -1.10 | 0.03 0.00 -0.07 | 0.14 0.00 | -0.77 -0.88", "Zr1 | 2.31 -0.43 -1.09 | -0.07 0.02 0.06 | 0.01 0.00 | 2.68 2.71", "Zr2 | -1.16 2.41 -0.55 | 0.01 -0.07 0.01 | 0.01 0.00 | 2.71 2.72", "O4 | -2.46 1.09 0.54 | -0.09 0.01 0.01 | 0.01 0.00 | -1.40 -1.39", "O5 | -2.17 -1.53 0.75 | -0.03 -0.03 0.01 | 0.01 0.00 | -1.38 -1.38", "Zr3 | -1.59 -0.16 2.28 | 0.04 0.03 -0.07 | 0.01 0.00 | 2.73 2.74"]}, "curves_in_HSE06": {"columns": "x | Q in u½Å | the cell's energy in eV above its own minimum, of N_i(+4) | of N_i(+3). Brackets mark a point that the curve leaves out, as one charge's electrons are changing their state there or before it, and a dash one that wasn't obtained.", "points": ["-1.88 | -4.10 | 2.643 | (6.530)", "-1.19 | -2.60 | 1.300 | 5.007", "-0.70 | -1.54 | 0.552 | 3.747", "-0.32 | -0.70 | 0.127 | 2.561", "0.00 | 0.00 | 0.000 | 1.589", "0.25 | 0.55 | 0.085 | 0.930", "0.50 | 1.09 | 0.345 | 0.424", "0.75 | 1.64 | 0.770 | 0.107", "1.00 | 2.19 | (1.303) | 0.000", "1.59 | 3.49 | – | 0.592", "1.92 | 4.20 | – | 1.384", "2.28 | 4.99 | – | 2.573"]}, "host_crystal": {"primitive_cell_Å": ["5.1534 0.0000 -0.0098", "0.0000 5.2249 0.0000", "-0.8617 0.0000 5.2606"], "supercell_matrix": [[-1, -2, -1], [1, -2, 1], [-2, 1, 1]], "nearest_image_Å": 12.5, "means_over_directions_in_r²SCAN": {"optical_permittivity": 4.86, "static_permittivity": 20.1, "mean_longitudinal_optical_phonon_meV": 87}, "masses_of_one_band_and_valley_in_HSE06": {"electron": {"density_of_states": 3.1, "harmonic_mean": 1.4}, "hole": {"density_of_states": 3.3, "harmonic_mean": 2.6}}}, "notes_on_the_results": {"notes_with_values_in_HSE06_unless_they_name_another_method": ["N_i(+4) is never the lowest charge (a negative U), by at least 0.10 eV: +5 and +3 are equal at 0.40 eV from the valence band's edge.", "This N_i(+3) lies 0.55 eV above the lowest that was found at that charge, and so is metastable. The level between the two charges' lowest states is at 0.31 eV from the valence band's edge."]}, "run_times": ["HSE06 relaxation and search for lower electronic states in our DFT code, 4 runs (145 atoms): 23 to 40 s each on one H100.", "HSE06 in our DFT code: both charges' relaxations, the points of both curves, and the searches for lower electronic states (145 atoms): 184 s on one H100.", "HSE06 relaxation of the perfect supercell, and band edges in the primitive cell, in our DFT code (144 atoms): 16 s on one H200.", "HSE06 electron–phonon couplings with the band edges in our DFT code (145 atoms): 144 s on one H100.", "DD-r²SCAN in our DFT code: both charges' relaxations, the points of both curves, and the searches for lower electronic states (145 atoms): 204 s on one H100.", "DD-r²SCAN relaxation of the perfect supercell, and band edges in the primitive cell, in our DFT code (144 atoms): 24 s on one H200.", "HISS in our DFT code: both charges' relaxations, the points of both curves, and the searches for lower electronic states (145 atoms): 223 s on one H100.", "HISS relaxation of the perfect supercell, and band edges in the primitive cell, in our DFT code (144 atoms): 33 s on one H200.", "r²SCAN in our DFT code: both charges' relaxations, the points of both curves, and the searches for lower electronic states (145 atoms): 907 s on 32 vCPUs (AMD EPYC 9755).", "r²SCAN relaxation of the perfect supercell, and band edges in the primitive cell, in our DFT code (144 atoms): 12 s on 32 vCPUs (AMD EPYC)."]}